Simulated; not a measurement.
{"material": "amorphous TeO₂", "nominal_atomic_percent": {"O": 66.67, "Te": 33.33}, "how_its_cells_were_made": "The learned potential PET-MAD-S 1.6 cooled 6 melts of about 99 atoms (starting temperature 2700 to 2900 K) at 60 to 64 K/ps, with its pressure corrected to DFT's, to 45% of their starting temperature, and then to 300 K in a few ps. VASP, in r²SCAN+rVV10 without spin, then relaxed each glass's atoms and volume at 0 K. Springs kept the hot anions from pairing. So fast a quench leaves more disorder than a real glass has, and the composition may really crystallise or unmix.", "cell": "Number 1 of 6. One cell's values scatter about the glass's.", "atoms_in_the_cell": {"O": 66, "Te": 33}, "structure": {"method": "A learned potential's quench, last relaxed in r²SCAN+rVV10 by our DFT code.", "cubic_cell_side_angstrom": 11.621, "positions_angstrom": {"O": [[9.66, 2.87, 5.35], [4.66, 0.14, 11.47], [0.73, 7.63, 3.54], [8.11, 1.38, 3.49], [4.61, 9.24, 4.25], [1.13, 5.59, 7.27], [5.01, 2.46, 6.6], [5.33, 5.05, 8.05], [10.39, 5.91, 2.7], [5.93, 4.22, 0.55], [7.55, 3.9, 2.61], [6.85, 8.96, 8.21], [8.69, 8.95, 11.31], [4.55, 9.29, 9.77], [8.69, 8.28, 5.92], [6.76, 9.99, 5.73], [0.67, 10.58, 0.38], [3.98, 9.86, 7.14], [9.86, 9.16, 3.51], [2.05, 9.87, 4.36], [0.37, 3.5, 3.82], [6.42, 8.57, 0.7], [5.2, 1.3, 2.3], [2.77, 8.63, 1.95], [1.41, 2.47, 9.86], [5.11, 0.49, 4.87], [0.11, 3.4, 0.36], [7.92, 6.27, 0.37], [11.27, 9.46, 5.8], [9.65, 9.08, 8.43], [6.84, 4.44, 5.94], [3.0, 4.64, 9.1], [10.48, 6.68, 7.39], [10.84, 4.86, 9.34], [9.87, 1.98, 10.25], [11.62, 1.04, 2.55], [1.86, 3.02, 7.15], [2.81, 0.58, 6.36], [9.85, 10.8, 1.33], [9.51, 2.51, 1.32], [11.13, 8.31, 1.19], [2.9, 4.02, 4.87], [5.67, 7.38, 5.97], [2.48, 0.84, 0.83], [2.15, 6.81, 11.52], [7.2, 4.76, 9.55], [6.67, 1.66, 10.37], [5.03, 6.32, 10.54], [6.42, 10.5, 2.88], [7.41, 11.29, 0.43], [2.97, 3.9, 0.09], [4.39, 6.35, 1.72], [11.53, 0.97, 5.36], [0.84, 8.71, 8.15], [8.15, 11.53, 9.12], [2.99, 2.72, 2.46], [10.89, 6.11, 0.0], [9.02, 6.71, 9.73], [7.54, 1.6, 6.32], [3.69, 1.39, 8.62], [10.35, 5.3, 5.27], [9.91, 1.22, 7.52], [8.84, 4.39, 7.63], [5.03, 4.4, 3.22], [1.86, 11.4, 9.75], [2.13, 7.92, 5.97]], "Te": [[10.95, 7.81, 8.9], [1.81, 1.37, 8.27], [3.72, 7.62, 0.44], [8.22, 9.74, 7.12], [2.49, 10.8, 11.38], [10.43, 8.01, 4.86], [10.13, 4.15, 3.82], [0.21, 6.6, 1.66], [1.02, 1.65, 3.98], [3.11, 4.51, 3.12], [8.51, 1.73, 8.91], [7.66, 2.1, 1.87], [11.39, 10.04, 2.07], [9.47, 1.05, 5.65], [2.63, 8.1, 3.92], [4.79, 8.5, 8.13], [1.59, 4.28, 10.55], [4.73, 11.17, 3.27], [2.76, 4.69, 7.13], [6.29, 11.45, 10.45], [1.5, 9.62, 6.46], [7.97, 9.71, 1.39], [10.78, 4.74, 7.33], [10.94, 1.72, 0.32], [6.26, 5.36, 1.97], [9.48, 5.17, 10.77], [4.05, 2.0, 0.86], [5.26, 4.55, 9.99], [7.21, 5.45, 7.6], [6.34, 8.47, 4.65], [6.36, 2.7, 5.28], [7.35, 7.65, 10.79], [4.57, 0.52, 6.96]]}}, "density": {"method": "The volume that VASP's r²SCAN+rVV10 gave after the learned potential's quench.", "known_error": "It was 4% from the measured density (root mean square) in 45 oxide glasses and dense films.", "g_per_cm3": 5.57}, "thermal_conductivity": {"method": "Calculated by the harmonic theory of Allen and Feldman, in r²SCAN+rVV10 without spin, by our plane-wave PAW DFT code. That relaxed the cell's atoms again at its volume, to 0.003 eV/Å, and found its force constants by perturbation theory, at 500 eV and Γ. They were interpolated to 4×4×4 wavevectors, with the long-ranged forces of the Born charges. A mode's diffusivity sums its couplings to the others by the heat flux, and we gave that sum's delta function a Gaussian's standard deviation of 0.89 meV, which is four spacings of the lower half of the modes. The modes have Bose–Einstein statistics, and the structure is frozen at every temperature. Anharmonicity, the long free paths of sound waves, any electrons' heat and a film's interfaces are left out.", "known_error": "It usually reads low, and it failed its check on films. For about 55 bulk oxide glasses at room temperature, it gave a median 0.8 of the measured value, and 0.65 to 1.1 for eight in ten. About a quarter of those were measured as diffusivities, which we multiplied by our own heat capacities. For 19 oxide and nitride films the median was 0.8 too, but that range was 0.5 to 1.6, and it predicted the changes between one laboratory's films no better than assuming none. In–Zn and In–Ga–Zn oxides read 0.45 to 0.75, and no oxide of Hf or Zr could be checked. Other temperatures are nearly unchecked, and the cold values can be much lower still, as Si₃N₄'s was at 100 K.", "at_300_k_w_per_m_k": 0.513, "along_x_y_and_z_at_300_k_w_per_m_k": [0.566, 0.4, 0.572], "by_temperature_w_per_m_k": {"100 K": 0.303, "150 K": 0.384, "200 K": 0.441, "250 K": 0.483, "300 K": 0.513, "400 K": 0.552, "500 K": 0.574, "600 K": 0.587}}, "dielectric_response": {"method": "Perturbation theory in r²SCAN+rVV10 by our DFT code, on a shifted 2×2×2 mesh, with the ions' part from the harmonic modes at Γ. One soft mode can dominate that part in a cell.", "known_error": "These weren't themselves checked against measurements. In 356 oxide cells both constants were a median 2% above those of a method in VASP, whose static constant erred by about 25% against measured oxides. That one was 1.6 to 1.8 times too high for five of nine films with much La or Zr, and only 0.4 to 0.6 of the four highest measured constants, those of Nb₂O₅, SrTa₂O₆, LaLuO₃ and a bismuth borate.", "electronic_dielectric_constant": 4.73, "static_dielectric_constant": 24.4, "mean_born_charges_e": {"O": -2.26, "Te": 4.51}}, "run_times": ["r²SCAN+rVV10 relaxation, perturbation theory with a field and Allen–Feldman sums in our DFT code (99 atoms): 771 s on 16 vCPUs (AMD EPYC)."]}